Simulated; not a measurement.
{"formula": "Ce3AgGeS7", "space_group": "P6_3", "property": "refractive index and optical absorption", "method": {"name": "r²SCAN by independent particles, moved to HSE06's gap, without excitons, local fields, phonons or spin–orbit coupling", "program": "dft", "known_error": "We have no test on magnets, and in our tests on 54 other crystals with direct gaps over 1.2 eV, it missed the refractive index measured below the gap by 3% on average."}, "notes": ["Spin–orbit coupling, which is left out, splits a partly filled f shell, and may change the gap and this spectrum markedly.", "The onsets share the error of HSE06's gap. We have no test on such magnets, and in our tests on 44 magnetic insulators of 3d metals HSE06 missed the measured gap by 0.7 eV on average.", "The remaining notes are on the crystal's structure and ground state.", "r²SCAN leaves the 4f electron of trivalent Ce at the Fermi level, which can make an insulator a metal. A partly filled 4f shell has several states in r²SCAN, and a calculation can end in one that is up to 0.1 eV per atom above the lowest.", "r²SCAN can choose the wrong magnetic order, or give one to a crystal that really has none."], "caution": "Some of these results are doubtful; see the notes after them.", "structure": {"cell": {"a": 10.391, "c": 5.852}, "sites": [["Ag", "2a", 0, 0, 0], ["Ce", "6c", 0.1265, 0.3595, 0.4456], ["Ge", "2b", "1/3", "2/3", 0.8602], ["S", "2b", "1/3", "2/3", 0.2341], ["S", "6c", 0.0935, 0.2665, 0.9643], ["S", "6c", 0.1089, 0.587, 0.7086]], "relaxed_in": "r²SCAN", "starting_structure": "a calculated one from the Materials Project"}, "values": {"refractive_index_at_long_wavelengths": 2.39, "electronic_permittivity": 5.73, "refractive_index_at_589_nm": 2.49, "refractive_index_at_589_nm_by_polarisation": {"across c": 2.49, "along c": 2.48}, "birefringence_at_long_wavelengths": 0.013, "birefringence_at_589_nm": 0.009, "abbe_number": 19, "onset_of_direct_absorption_at_1_per_μm_eV": 2.96, "onset_above_band_gap_eV": 0.21, "onset_of_direct_absorption_at_10_per_μm_eV": 4.47, "direct_absorption_at_589_nm_per_μm": 0, "efficiency_of_an_ideal_solar_cell_0.5_μm_thick_by_direct_absorption_percent": 3.6}, "ground_state": {"method": "r²SCAN", "program": "dft", "energy_above_hull_meV_per_atom": 0, "magnetic_order": "ferromagnetic", "kind_of_order_is_decided_in_this_method": false}, "notes_on_the_results": {"notes": ["Every transition is moved up by 2.09 eV, which makes the least direct gap 2.96 eV, as in HSE06. The band gap in HSE06 is 2.75 eV, and without phonons nothing is absorbed between the two.", "The transition across r²SCAN's least direct gap, at K, is weak: its Kane energy 2|p|²/m is 0.01 eV, as a mean over polarisations (0.00 across c and 0.03 along c). That is summed over the 3 transitions within about 0.03 eV of the lowest. The first transition at that point whose mean Kane energy is 1 eV or more lies 2.14 eV higher.", "The polarisations' onsets lie close together: their spread, from where one reaches 1 per μm to where all do, is 0.02 eV.", "Up to 10 eV, the mean ε₂, smoothed, has peaks of 0.52 at 3.1 eV, 0.33 at 3.7 eV and 9.8 at 8.3 eV.", "Sunlight (AM1.5G) offers 3.5 mA/cm² above the band gap of 2.75 eV, of which a film 500 nm thick on a mirror, with no reflection at its front, absorbs 1.6 by direct transitions. With only the radiative loss of a perfect absorber with that gap, a film's efficiency would be 3.6%. That is as uncertain as the absorption near the edge.", "The shift exceeds the gap that it corrects, so the strength of the absorption near the edge is uncertain. Where that absorption is strong, the index is uncertain too, even at long wavelengths. In a magnet one shift for all transitions is crude, and those within an ion's own shell, which colour many such crystals, are missing. r²SCAN misplaces the f levels of Ce, so the transitions from or to them are unreliable.", "The remaining notes are on the crystal's structure and ground state.", "The magnetic order is undecided, since the lowest states are too close to rank with confidence.", "Beside the open 4f shell of trivalent Ce, the gap in r²SCAN usually opens at the 4f levels, and one of this size was typically a third of HSE06's in our tests."]}, "run_times": {"this_property": ["HSE06 single point with band energies (24 atoms, 16 k-points, bands at 4 k-points, spin-polarised): 35 min on 16 vCPUs (AMD EPYC).", "r²SCAN single point with independent-particle optics, 2 runs (24 atoms, 112 k-points, spin-polarised): 11 min (1 k-point for the optics, 107 empty bands) and 65 min (174 empty bands) on 16 vCPUs (AMD EPYC).", "Together these used 30 vCPU-hours."]}}